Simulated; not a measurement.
{"formula": "Ca2GeN2", "space_group": "Cmce", "property": "plasma frequency and Fermi velocity", "method": {"name": "r²SCAN", "program": "The DFT code and BoltzTraP2 26.3.1", "known_error": "In our tests on 28 metals, its plasma frequencies missed the measured ones by 13% in the median and were mostly too high, most of all in the magnets Fe and FeSn, at 1.7 and 2.6 times the measured."}, "notes": ["The sums over the Fermi surface are at 300 K, without spin–orbit coupling. The plasma frequency is Drude's, unscreened. All electrons are taken to have one mean free path λ, which isn't calculated. Correlations that make electrons heavier are left out."], "caution": "Some of these results are doubtful; see the notes after them.", "structure": {"cell": {"a": 5.025, "b": 10.839, "c": 11.519}, "sites": [["Ca", "8f", 0, 0.045, 0.1409], ["Ca", "8f", 0, 0.1424, 0.5536], ["Ge", "8f", 0, 0.2397, 0.3154], ["N", "8f", 0, 0.0721, 0.3573], ["N", "8f", 0, 0.157, 0.9429]], "relaxed_in": "r²SCAN", "starting_structure": "a guess, made by putting other elements into another crystal's structure, and relaxing or resizing it with learned potentials"}, "values": {"plasma_frequency_eV": 0.79, "rms_fermi_velocity_1e5_m_per_s": 3.51, "resistivity_times_mean_free_path_1e-16_ohm_m2": 300, "lowest_plasma_frequency_eV": 0.27, "highest_plasma_frequency_eV": 1.17, "resistivity_times_mean_free_path_along_best_axis_1e-16_ohm_m2": 147, "resistivity_times_mean_free_path_along_worst_axis_1e-16_ohm_m2": null}, "ground_state": {"method": "r²SCAN", "program": "dft", "energy_above_hull_meV_per_atom": 6, "magnetic_order": "none"}, "notes_on_the_results": {"notes": ["The plasma frequency is 1.17 eV along a, 0.66 along c and 0.27 along b, with a root mean square of 0.79. On their own k-mesh, these sums have 0.031 states per eV and atom at the Fermi level.", "The resistivity times λ is 147 × 10⁻¹⁶ Ω m² along a, 385 along c and 1600 along b, with a harmonic mean of 300. A product of over 999 isn't given as a value, since it is only rough, and the k-mesh's noise can make it far too low.", "These figures aren't quite converged: between the two densest k-meshes that were used, the lowest, the middle and the highest plasma frequency differ by 0.01, 0.02 and 0.05 eV, and their root mean square by 4%.", "A check of the slopes at some points suggests that the interpolation makes the plasma frequency about 4% too low.", "In this method it has few carriers, whose number rests on a slight overlap of the bands, so these figures are only rough.", "The remaining notes are on the crystal's structure and ground state.", "The crystal lies 6 meV per atom above another structure of this formula, one from the Materials Project in space group P4_2/mbc.", "The ground state's bands, in r²SCAN, touch or overlap only slightly, and that functional can close a real gap."]}, "run_times": {"this_property": ["r²SCAN single point with band energies, 27 runs (20 atoms, 180 k-points): from 12 s (bands at 59 k-points) to 81 s (bands at 1,393 k-points) on 16 vCPUs (AMD EPYC), summing to 22 min.", "BoltzTraP2, band interpolation and Boltzmann transport, 5 runs (20 atoms, 4 bands): from 2 s (59 irreducible k-points) to 28 s (2,084 irreducible k-points) on 4 vCPUs (AMD EPYC), summing to 42 s.", "BoltzTraP2, band interpolation and Boltzmann transport, 2 runs (20 atoms, 4 bands): 1.7 min (5,723 irreducible k-points) and 15 min (15,326 irreducible k-points) on 32 vCPUs (Intel Xeon).", "Together these used 15 vCPU-hours."]}}